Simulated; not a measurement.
{"material": "amorphous Al₃₉Zn₃₅In₂₆ oxide", "family": "amorphous oxide semiconductors", "design": {"base": "In", "second": "Al", "second_percent": 39, "third": "Zn", "third_percent": 35, "fourth": null, "fourth_percent": 0}, "nominal_atomic_percent": {"Al": 16.77, "In": 11.18, "O": 56.99, "Zn": 15.05}, "method": "One cell of this glass, which learned potentials quenched from the melt and DFT then relaxed. One cell's values scatter about the glass's. Springs kept the hot anions from pairing. So fast a quench leaves more disorder than a real glass has, and the composition may really crystallise or unmix. VASP then calculated the cells in r²SCAN+rVV10 at one k-point, without spin. A learned potential proposes how the ions follow a strain or a field, and directions in which it slides are pinned. That can leave one cell's modulus a fifth too high. The moduli are Voigt's averages, an upper bound. Neighbours are counted within 1.32 times the cation's usual distance to its three nearest anions, and their means are over the cations. The mean bond length averages each kind of bond's median. The formation energy is from the elements' crystals and molecules, with no correction. The electrons' responses are plain r²SCAN's. The spectrum is of independent electrons on a finer mesh, with the empty bands raised by HSE06's shift. Tauc's line is fitted where α is 30,000 to 200,000 per cm, and no gap is given where it ends well below the cells' lowest transitions. The index is at 633 nm, from ε∞ in a finite field, with that spectrum's dispersion.", "check_against_measurements": {"summary": "Against measurements on dense films and bulk glasses of oxides and oxynitrides, this method's mean error, and its root-mean-square error in a change, were: density 1% low and 5% (45 cases); Young's modulus 18% low and 21% (29 cases); index 1% high and 3% (34 cases); dielectric constant κ 3% low and 37% (76 cases); Tauc gap 13% low and 23% (31 cases, and 1 with no value). Over amorphous materials of all sorts, they were 1% high and 2% for 50 bond lengths, and 1% high and 13% for 53 coordination numbers. No formation energy or thermal conductivity was compared.", "properties": {"density": {"bar": "met", "least_change_taken_as_resolved": "12%"}, "Young's modulus": {"bar": "missed, with an error in a change of 21% (23% among films), against a bar of 11% and 64% for predicting no change", "least_change_taken_as_resolved": "26%"}, "refractive index": {"bar": "missed, with an error in a change of 4.1% among films, against a bar of 3.5% and 19% for predicting no change", "least_change_taken_as_resolved": "7%"}, "dielectric constant κ": {"bar": "missed, with an error in a change of 37% (45% among films), against a bar of 15% and 90% for predicting no change", "least_change_taken_as_resolved": "57%"}, "mean bond length": {"bar": "missed, with an error in a change of 2.7% among films, against a bar of 2% and 22% for predicting no change", "least_change_taken_as_resolved": "4%"}, "mean coordination number": {"bar": "missed, with an error in a change of 13% (15% among films), against a bar of 10% and 69% for predicting no change", "least_change_taken_as_resolved": "17%"}}}, "atoms_in_the_cell": {"Al": 17, "In": 11, "O": 57, "Zn": 15}, "density_g_per_cm3": 5.153, "youngs_modulus_gpa": 125.028, "mean_coordination": 4.744, "mean_bond_length_angstrom": 1.979, "formation_energy_ev_per_atom": -2.316, "static_dielectric_constant": 11.875, "refractive_index": 1.911, "bulk_modulus_gpa": 114.068, "shear_modulus_gpa": 47.455, "electronic_dielectric_constant": 3.531, "hse06_gap_between_levels_at_gamma_ev": 3.095, "failures": [], "structure_from_the_learned_potential": {"cubic_cell_side_angstrom": 10.542, "positions_angstrom": {"Al": [[1.23, 3.307, 6.594], [0.307, 3.477, 3.981], [1.059, 6.024, 7.469], [4.819, 6.127, 2.494], [8.426, 4.834, 0.058], [5.022, 9.555, 5.299], [7.76, 7.989, 4.054], [4.159, 1.489, 0.528], [2.929, 8.587, 7.314], [8.02, 4.916, 2.924], [5.917, 4.127, 4.463], [5.971, 1.774, 6.171], [5.687, 9.201, 9.101], [10.423, 3.734, 1.099], [0.01, 8.349, 5.916], [2.733, 4.017, 1.858], [0.2, 0.319, 3.531]], "In": [[3.36, 1.59, 3.888], [5.77, 9.674, 2.044], [7.078, 1.473, 10.034], [2.83, 8.775, 2.691], [8.897, 5.52, 5.487], [0.558, 7.185, 0.062], [1.01, 0.744, 0.683], [3.561, 6.303, 9.902], [4.046, 4.221, 6.938], [5.72, 6.938, 6.651], [8.795, 9.205, 0.918]], "O": [[9.895, 1.897, 3.888], [4.319, 10.226, 3.814], [5.417, 0.395, 9.145], [6.37, 8.767, 0.134], [7.868, 5.838, 1.421], [1.795, 7.466, 3.909], [5.81, 3.093, 7.316], [5.924, 4.656, 2.776], [7.422, 6.29, 4.027], [4.018, 10.307, 1.048], [1.808, 2.706, 4.833], [7.388, 5.772, 6.884], [2.424, 10.239, 7.437], [1.532, 7.756, 6.67], [9.299, 7.956, 9.73], [1.098, 3.531, 2.34], [2.617, 7.704, 0.812], [6.666, 8.827, 5.195], [9.865, 5.081, 3.454], [1.813, 0.31, 2.719], [0.272, 2.513, 10.442], [2.742, 1.459, 10.032], [7.598, 1.133, 6.17], [4.155, 8.214, 6.062], [5.112, 2.568, 4.779], [3.701, 2.515, 2.0], [9.834, 0.272, 1.972], [4.026, 8.475, 8.821], [7.624, 8.93, 2.613], [4.81, 7.824, 2.869], [7.453, 5.791, 9.469], [0.025, 1.91, 7.134], [5.35, 2.658, 10.394], [2.783, 2.689, 7.505], [5.082, 5.935, 0.738], [6.764, 8.488, 7.881], [4.97, 0.37, 6.401], [6.784, 0.993, 1.611], [2.147, 5.105, 6.261], [0.721, 4.259, 8.122], [9.631, 9.421, 7.05], [1.75, 6.684, 8.963], [0.468, 9.918, 4.96], [8.678, 0.181, 9.902], [10.179, 5.173, 0.161], [2.73, 4.475, 0.179], [8.708, 3.501, 1.641], [9.964, 6.588, 6.987], [10.369, 8.056, 1.77], [7.668, 3.789, 4.48], [4.72, 5.735, 8.2], [0.993, 9.617, 10.033], [8.143, 3.32, 9.459], [10.263, 3.892, 5.646], [4.893, 5.347, 5.309], [9.41, 7.765, 4.687], [3.327, 5.266, 2.917]], "Zn": [[3.747, 0.983, 8.049], [2.019, 3.256, 9.386], [2.822, 6.08, 4.71], [7.738, 9.801, 6.682], [5.532, 4.002, 1.039], [8.411, 1.661, 2.38], [0.062, 6.911, 3.231], [9.048, 2.242, 5.699], [9.877, 2.895, 8.695], [0.785, 0.258, 6.687], [9.958, 9.651, 8.891], [8.414, 7.049, 8.238], [6.753, 6.946, 0.343], [6.779, 4.436, 8.262], [2.91, 9.334, 10.21]]}}, "structure_relaxed_by_dft": {"cubic_cell_side_angstrom": 10.522, "positions_angstrom": {"Al": [[1.222, 3.299, 6.591], [0.306, 3.468, 3.985], [1.059, 6.011, 7.455], [4.827, 6.116, 2.502], [8.412, 4.842, 0.054], [4.999, 9.517, 5.274], [7.738, 7.961, 4.044], [4.12, 1.513, 0.562], [2.923, 8.553, 7.307], [7.996, 4.892, 2.911], [5.905, 4.105, 4.44], [5.947, 1.755, 6.16], [5.698, 9.172, 9.066], [10.403, 3.742, 1.107], [0.016, 8.325, 5.897], [2.729, 4.021, 1.871], [0.2, 0.318, 3.517]], "In": [[3.344, 1.576, 3.894], [5.757, 9.661, 2.049], [7.055, 1.466, 10.008], [2.809, 8.753, 2.683], [8.884, 5.513, 5.479], [0.565, 7.196, 0.054], [0.985, 0.745, 0.669], [3.57, 6.306, 9.878], [4.037, 4.2, 6.917], [5.723, 6.911, 6.617], [8.772, 9.203, 0.914]], "O": [[9.873, 1.893, 3.879], [4.298, 10.199, 3.796], [5.453, 0.381, 9.053], [6.377, 8.776, 0.131], [7.856, 5.839, 1.422], [1.78, 7.455, 3.911], [5.79, 3.065, 7.311], [5.919, 4.631, 2.753], [7.389, 6.262, 4.023], [4.027, 10.304, 1.035], [1.8, 2.696, 4.839], [7.375, 5.729, 6.866], [2.417, 10.206, 7.446], [1.534, 7.726, 6.644], [9.274, 7.948, 9.722], [1.096, 3.539, 2.347], [2.62, 7.699, 0.81], [6.644, 8.796, 5.184], [9.84, 5.064, 3.455], [1.81, 0.318, 2.706], [0.274, 2.526, 10.431], [2.724, 1.454, 10.018], [7.574, 1.116, 6.146], [4.142, 8.18, 6.051], [5.086, 2.561, 4.775], [3.683, 2.52, 2.019], [9.81, 0.276, 1.964], [4.037, 8.443, 8.804], [7.612, 8.916, 2.614], [4.805, 7.811, 2.878], [7.431, 5.79, 9.451], [0.018, 1.904, 7.132], [5.323, 2.631, 10.369], [2.772, 2.677, 7.498], [5.079, 5.944, 0.74], [6.77, 8.439, 7.858], [4.932, 0.36, 6.36], [6.778, 0.989, 1.612], [2.14, 5.086, 6.254], [0.713, 4.256, 8.116], [9.621, 9.402, 7.028], [1.761, 6.678, 8.938], [0.476, 9.892, 4.942], [8.682, 0.209, 9.885], [10.168, 5.184, 0.169], [2.755, 4.471, 0.188], [8.687, 3.509, 1.64], [9.946, 6.584, 6.978], [10.357, 8.059, 1.769], [7.652, 3.755, 4.458], [4.721, 5.708, 8.177], [0.991, 9.589, 10.014], [8.117, 3.319, 9.453], [10.239, 3.887, 5.647], [4.883, 5.327, 5.291], [9.381, 7.737, 4.683], [3.327, 5.27, 2.921]], "Zn": [[3.744, 0.977, 8.052], [2.014, 3.263, 9.374], [2.818, 6.076, 4.712], [7.729, 9.773, 6.666], [5.515, 4.027, 0.982], [8.389, 1.671, 2.389], [0.057, 6.891, 3.214], [9.013, 2.244, 5.692], [9.846, 2.878, 8.687], [0.792, 0.259, 6.673], [9.937, 9.64, 8.864], [8.403, 7.035, 8.222], [6.749, 6.955, 0.345], [6.753, 4.42, 8.253], [2.918, 9.339, 10.183]]}}, "run_times": ["melt and quench on the learned potential PET-MAD-S 1.6, 6 runs (100 atoms): 3,925 to 9,068 s each on 4 vCPUs (AMD EPYC, Intel Xeon).", "r²SCAN+rVV10 relaxation in VASP, 6 runs (100 atoms): 503 to 1,659 s each on 16 vCPUs (AMD EPYC, Intel Xeon).", "r²SCAN response to a field in VASP, 4 runs (100 atoms): 1,239 to 2,179 s each on 16 vCPUs (AMD EPYC, Intel Xeon).", "r²SCAN+rVV10 force constants in VASP, 4 runs (100 atoms): 1,021 to 1,356 s each on 16 vCPUs (Intel Xeon).", "r²SCAN+rVV10 elastic constants in VASP, 6 runs (100 atoms): 1,748 to 3,411 s each on 16 vCPUs (AMD EPYC, Intel Xeon).", "HSE06 levels in VASP, 4 runs (100 atoms): 156 to 264 s each on 16 vCPUs (AMD EPYC, Intel Xeon).", "r²SCAN optical spectrum in VASP, 4 runs (100 atoms): 1,050 to 2,049 s each on 16 vCPUs (AMD EPYC, Intel Xeon)."]}